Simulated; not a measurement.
{"formula": "Y3Si6N11", "space_group": "P4bm", "property": "infrared spectrum", "method": {"name": "r²SCAN, from the harmonic vibrations at Γ and the Born charges", "program": "dft", "known_error": "In our tests of r²SCAN on 200 measured infrared and Raman lines of 41 crystals, half of the frequencies were within 1.6% and nine in ten within 7%, soft ones worst, but no intensity was compared with a measurement."}, "notes": ["By symmetry, the optical modes are 12B1 + 16B2, seen in Raman spectra alone; 16A1 + 30E, seen in both Raman and infrared spectra; and 13A2, seen in neither.", "Only a few kinds of bond are examined in naming a mode's motion, so it may also stretch others.", "The lines are at their harmonic, transverse frequencies. Stability away from Γ wasn't calculated. Intensities are areas, averaged over directions and for a mole of the formula as it's written. A relative one has the largest as 100, and is null where symmetry forbids the line. Brackets give the direction of the field that is absorbed. Only the main shares of the kinetic energy are given.", "The remaining notes are on the crystal's structure and ground state.", "The gap in r²SCAN is typically 20 to 30% too narrow, by our tests."], "caution": "Some of these results are doubtful; see the notes after them.", "structure": {"cell": {"a": 9.9, "c": 4.85}, "sites": [["Y", "2a", 0, 0, 0], ["Y", "4c", 0.1826, 0.6826, 0.0128], ["Si", "4c", 0.3809, 0.8809, 0.07], ["Si", "8d", 0.0798, 0.2083, 0.5579], ["N", "2b", 0.5, 0, 0.1012], ["N", "4c", 0.3476, 0.8476, 0.7218], ["N", "8d", 0.0791, 0.2235, 0.2036], ["N", "8d", 0.0793, 0.8189, 0.6799]], "relaxed_in": "r²SCAN", "starting_structure": "a calculated one from the Materials Project"}, "values": {"infrared_active_lines": 46, "strongest_line_cm-1": 901, "its_intensity_km_per_mol": 4216, "total_intensity_km_per_mol": 25720, "highest_polar_longitudinal_frequency_cm-1": 1214, "lines": [{"frequency_cm-1": 92, "symmetry": "E (⊥ c)", "relative_intensity": 0, "raman_active": true, "kinetic_energy": "Y 76%, N 16%"}, {"frequency_cm-1": 106, "symmetry": "B2", "relative_intensity": null, "raman_active": true, "kinetic_energy": "Y 91%"}, {"frequency_cm-1": 108, "symmetry": "B1", "relative_intensity": null, "raman_active": true, "kinetic_energy": "Y 76%, N 18%"}, {"frequency_cm-1": 124, "symmetry": "A2", "relative_intensity": null, "raman_active": false, "kinetic_energy": "Y 78%, N 15%"}, {"frequency_cm-1": 127, "symmetry": "E (⊥ c)", "relative_intensity": 5, "raman_active": true, "kinetic_energy": "Y 84%"}, {"frequency_cm-1": 137, "symmetry": "A1 (∥ c)", "relative_intensity": 1, "raman_active": true, "kinetic_energy": "Y 86%"}, {"frequency_cm-1": 158, "symmetry": "A2", "relative_intensity": null, "raman_active": false, "kinetic_energy": "Y 90%"}, {"frequency_cm-1": 165, "symmetry": "A1 (∥ c)", "relative_intensity": 0, "raman_active": true, "kinetic_energy": "Y 86%"}, {"frequency_cm-1": 173, "symmetry": "E (⊥ c)", "relative_intensity": 12, "raman_active": true, "kinetic_energy": "Y 56%, N 27%, Si 18%"}, {"frequency_cm-1": 176, "symmetry": "E (⊥ c)", "relative_intensity": 4, "raman_active": true, "kinetic_energy": "N 45%, Y 39%, Si 16%"}, {"frequency_cm-1": 192, "symmetry": "E (⊥ c)", "relative_intensity": 2, "raman_active": true, "kinetic_energy": "Y 70%, N 24%"}, {"frequency_cm-1": 202, "symmetry": "B1", "relative_intensity": null, "raman_active": true, "kinetic_energy": "N 69%, Y 16%, Si 15%"}, {"frequency_cm-1": 207, "symmetry": "B2", "relative_intensity": null, "raman_active": true, "kinetic_energy": "Y 85%"}, {"frequency_cm-1": 209, "symmetry": "A1 (∥ c)", "relative_intensity": 5, "raman_active": true, "kinetic_energy": "Y 38%, N 36%, Si 27%"}, {"frequency_cm-1": 213, "symmetry": "E (⊥ c)", "relative_intensity": 24, "raman_active": true, "kinetic_energy": "Y 41%, N 30%, Si 29%"}, {"frequency_cm-1": 215, "symmetry": "A1 (∥ c)", "relative_intensity": 5, "raman_active": true, "kinetic_energy": "Y 37%, N 32%, Si 31%"}, {"frequency_cm-1": 220, "symmetry": "A2", "relative_intensity": null, "raman_active": false, "kinetic_energy": "N 54%, Si 31%"}, {"frequency_cm-1": 220, "symmetry": "B2", "relative_intensity": null, "raman_active": true, "kinetic_energy": "Si 49%, N 43%"}, {"frequency_cm-1": 221, "symmetry": "E (⊥ c)", "relative_intensity": 1, "raman_active": true, "kinetic_energy": "Y 59%, N 23%, Si 18%"}, {"frequency_cm-1": 223, "symmetry": "B1", "relative_intensity": null, "raman_active": true, "kinetic_energy": "N 60%, Si 36%"}, {"frequency_cm-1": 257, "symmetry": "B2", "relative_intensity": null, "raman_active": true, "kinetic_energy": "N 83%"}, {"frequency_cm-1": 264, "symmetry": "E (⊥ c)", "relative_intensity": 2, "raman_active": true, "kinetic_energy": "N 66%, Si 30%"}, {"frequency_cm-1": 288, "symmetry": "A1 (∥ c)", "relative_intensity": 0, "raman_active": true, "kinetic_energy": "N 88%"}, {"frequency_cm-1": 293, "symmetry": "E (⊥ c)", "relative_intensity": 1, "raman_active": true, "kinetic_energy": "N 61%, Si 34%"}, {"frequency_cm-1": 297, "symmetry": "B2", "relative_intensity": null, "raman_active": true, "kinetic_energy": "N 85%"}, {"frequency_cm-1": 299, "symmetry": "B1", "relative_intensity": null, "raman_active": true, "kinetic_energy": "N 64%, Si 34%"}, {"frequency_cm-1": 307, "symmetry": "A2", "relative_intensity": null, "raman_active": false, "kinetic_energy": "N 56%, Si 34%"}, {"frequency_cm-1": 317, "symmetry": "E (⊥ c)", "relative_intensity": 0, "raman_active": true, "kinetic_energy": "N 51%, Si 44%"}, {"frequency_cm-1": 334, "symmetry": "A2", "relative_intensity": null, "raman_active": false, "kinetic_energy": "Si 63%, N 33%"}, {"frequency_cm-1": 360, "symmetry": "B2", "relative_intensity": null, "raman_active": true, "kinetic_energy": "N 59%, Si 37%"}, {"frequency_cm-1": 373, "symmetry": "E (⊥ c)", "relative_intensity": 0, "raman_active": true, "kinetic_energy": "N 56%, Si 41%"}, {"frequency_cm-1": 396, "symmetry": "E (⊥ c)", "relative_intensity": 15, "raman_active": true, "kinetic_energy": "N 91%"}, {"frequency_cm-1": 400, "symmetry": "A1 (∥ c)", "relative_intensity": 0, "raman_active": true, "kinetic_energy": "N 89%"}, {"frequency_cm-1": 403, "symmetry": "A2", "relative_intensity": null, "raman_active": false, "kinetic_energy": "N 54%, Si 46%"}, {"frequency_cm-1": 408, "symmetry": "B2", "relative_intensity": null, "raman_active": true, "kinetic_energy": "N 71%, Si 27%"}, {"frequency_cm-1": 418, "symmetry": "B1", "relative_intensity": null, "raman_active": true, "kinetic_energy": "Si 53%, N 47%"}, {"frequency_cm-1": 418, "symmetry": "E (⊥ c)", "relative_intensity": 4, "raman_active": true, "kinetic_energy": "N 65%, Si 30%"}, {"frequency_cm-1": 437, "symmetry": "B1", "relative_intensity": null, "raman_active": true, "kinetic_energy": "Si 80%, N 19%"}, {"frequency_cm-1": 451, "symmetry": "E (⊥ c)", "relative_intensity": 4, "raman_active": true, "kinetic_energy": "N 54%, Si 45%"}, {"frequency_cm-1": 453, "symmetry": "A2", "relative_intensity": null, "raman_active": false, "kinetic_energy": "Si 56%, N 42%"}, {"frequency_cm-1": 456, "symmetry": "A1 (∥ c)", "relative_intensity": 23, "raman_active": true, "kinetic_energy": "N 70%, Si 29%"}, {"frequency_cm-1": 477, "symmetry": "A1 (∥ c)", "relative_intensity": 2, "raman_active": true, "kinetic_energy": "N 57%, Si 42%"}, {"frequency_cm-1": 479, "symmetry": "E (⊥ c)", "relative_intensity": 31, "raman_active": true, "kinetic_energy": "Si 50%, N 50%"}, {"frequency_cm-1": 505, "symmetry": "E (⊥ c)", "relative_intensity": 10, "raman_active": true, "kinetic_energy": "N 63%, Si 36%"}, {"frequency_cm-1": 506, "symmetry": "B1", "relative_intensity": null, "raman_active": true, "kinetic_energy": "N 87%"}, {"frequency_cm-1": 508, "symmetry": "B2", "relative_intensity": null, "raman_active": true, "kinetic_energy": "N 87%"}, {"frequency_cm-1": 521, "symmetry": "B2", "relative_intensity": null, "raman_active": true, "kinetic_energy": "N 56%, Si 44%"}, {"frequency_cm-1": 524, "symmetry": "E (⊥ c)", "relative_intensity": 13, "raman_active": true, "kinetic_energy": "N 50%, Si 48%"}, {"frequency_cm-1": 557, "symmetry": "E (⊥ c)", "relative_intensity": 2, "raman_active": true, "kinetic_energy": "N 67%, Si 32%"}, {"frequency_cm-1": 559, "symmetry": "A1 (∥ c)", "relative_intensity": 14, "raman_active": true, "kinetic_energy": "N 50%, Si 49%"}, {"frequency_cm-1": 559, "symmetry": "B2", "relative_intensity": null, "raman_active": true, "kinetic_energy": "Si 63%, N 37%"}, {"frequency_cm-1": 583, "symmetry": "A2", "relative_intensity": null, "raman_active": false, "kinetic_energy": "N 65%, Si 35%"}, {"frequency_cm-1": 590, "symmetry": "E (⊥ c)", "relative_intensity": 3, "raman_active": true, "kinetic_energy": "Si 60%, N 39%"}, {"frequency_cm-1": 590, "symmetry": "A1 (∥ c)", "relative_intensity": 0, "raman_active": true, "kinetic_energy": "N 69%, Si 29%"}, {"frequency_cm-1": 643, "symmetry": "A2", "relative_intensity": null, "raman_active": false, "kinetic_energy": "N 82%, Si 18%"}, {"frequency_cm-1": 662, "symmetry": "B2", "relative_intensity": null, "raman_active": true, "kinetic_energy": "Si 76%, N 23%"}, {"frequency_cm-1": 665, "symmetry": "E (⊥ c)", "relative_intensity": 4, "raman_active": true, "kinetic_energy": "N 56%, Si 43%"}, {"frequency_cm-1": 688, "symmetry": "A1 (∥ c)", "relative_intensity": 15, "raman_active": true, "kinetic_energy": "Si 55%, N 45%"}, {"frequency_cm-1": 691, "symmetry": "B1", "relative_intensity": null, "raman_active": true, "kinetic_energy": "Si 65%, N 35%", "motion": "stretches Si–N"}, {"frequency_cm-1": 694, "symmetry": "E (⊥ c)", "relative_intensity": 9, "raman_active": true, "kinetic_energy": "N 56%, Si 43%", "motion": "stretches Si–N"}, {"frequency_cm-1": 702, "symmetry": "B1", "relative_intensity": null, "raman_active": true, "kinetic_energy": "N 52%, Si 47%", "motion": "stretches Si–N"}, {"frequency_cm-1": 702, "symmetry": "A1 (∥ c)", "relative_intensity": 6, "raman_active": true, "kinetic_energy": "Si 68%, N 31%"}, {"frequency_cm-1": 730, "symmetry": "E (⊥ c)", "relative_intensity": 19, "raman_active": true, "kinetic_energy": "Si 54%, N 46%", "motion": "stretches Si–N"}, {"frequency_cm-1": 736, "symmetry": "E (⊥ c)", "relative_intensity": 21, "raman_active": true, "kinetic_energy": "N 53%, Si 47%", "motion": "stretches Si–N"}, {"frequency_cm-1": 742, "symmetry": "B2", "relative_intensity": null, "raman_active": true, "kinetic_energy": "Si 59%, N 41%", "motion": "stretches Si–N"}, {"frequency_cm-1": 760, "symmetry": "A2", "relative_intensity": null, "raman_active": false, "kinetic_energy": "N 54%, Si 46%", "motion": "stretches Si–N"}, {"frequency_cm-1": 779, "symmetry": "B2", "relative_intensity": null, "raman_active": true, "kinetic_energy": "N 54%, Si 46%", "motion": "stretches Si–N"}, {"frequency_cm-1": 784, "symmetry": "A1 (∥ c)", "relative_intensity": 36, "raman_active": true, "kinetic_energy": "N 51%, Si 48%", "motion": "stretches Si–N"}, {"frequency_cm-1": 874, "symmetry": "B1", "relative_intensity": null, "raman_active": true, "kinetic_energy": "N 74%, Si 26%", "motion": "stretches Si–N"}, {"frequency_cm-1": 874, "symmetry": "E (⊥ c)", "relative_intensity": 32, "raman_active": true, "kinetic_energy": "N 80%, Si 20%", "motion": "stretches Si–N"}, {"frequency_cm-1": 875, "symmetry": "A1 (∥ c)", "relative_intensity": 81, "raman_active": true, "kinetic_energy": "N 80%, Si 20%", "motion": "stretches Si–N"}, {"frequency_cm-1": 880, "symmetry": "B2", "relative_intensity": null, "raman_active": true, "kinetic_energy": "N 80%, Si 20%", "motion": "stretches Si–N"}, {"frequency_cm-1": 901, "symmetry": "E (⊥ c)", "relative_intensity": 100, "raman_active": true, "kinetic_energy": "N 75%, Si 24%", "motion": "stretches Si–N"}, {"frequency_cm-1": 918, "symmetry": "B1", "relative_intensity": null, "raman_active": true, "kinetic_energy": "N 83%, Si 17%", "motion": "stretches Si–N"}, {"frequency_cm-1": 925, "symmetry": "E (⊥ c)", "relative_intensity": 0, "raman_active": true, "kinetic_energy": "N 84%, Si 16%", "motion": "stretches Si–N"}, {"frequency_cm-1": 932, "symmetry": "A2", "relative_intensity": null, "raman_active": false, "kinetic_energy": "N 85%", "motion": "stretches Si–N"}, {"frequency_cm-1": 936, "symmetry": "E (⊥ c)", "relative_intensity": 3, "raman_active": true, "kinetic_energy": "N 87%", "motion": "stretches Si–N"}, {"frequency_cm-1": 956, "symmetry": "B2", "relative_intensity": null, "raman_active": true, "kinetic_energy": "N 85%, Si 15%", "motion": "stretches Si–N"}, {"frequency_cm-1": 969, "symmetry": "A1 (∥ c)", "relative_intensity": 13, "raman_active": true, "kinetic_energy": "N 82%, Si 18%", "motion": "stretches Si–N"}, {"frequency_cm-1": 976, "symmetry": "A2", "relative_intensity": null, "raman_active": false, "kinetic_energy": "N 80%, Si 20%", "motion": "stretches Si–N"}, {"frequency_cm-1": 980, "symmetry": "A2", "relative_intensity": null, "raman_active": false, "kinetic_energy": "N 73%, Si 27%", "motion": "stretches Si–N"}, {"frequency_cm-1": 992, "symmetry": "A1 (∥ c)", "relative_intensity": 2, "raman_active": true, "kinetic_energy": "N 81%, Si 19%", "motion": "stretches Si–N"}, {"frequency_cm-1": 1034, "symmetry": "E (⊥ c)", "relative_intensity": 45, "raman_active": true, "kinetic_energy": "N 86%", "motion": "stretches Si–N"}, {"frequency_cm-1": 1042, "symmetry": "B1", "relative_intensity": null, "raman_active": true, "kinetic_energy": "N 90%", "motion": "stretches Si–N"}, {"frequency_cm-1": 1052, "symmetry": "E (⊥ c)", "relative_intensity": 9, "raman_active": true, "kinetic_energy": "N 82%, Si 18%", "motion": "stretches Si–N"}, {"frequency_cm-1": 1084, "symmetry": "B2", "relative_intensity": null, "raman_active": true, "kinetic_energy": "N 82%, Si 18%", "motion": "stretches Si–N"}, {"frequency_cm-1": 1193, "symmetry": "E (⊥ c)", "relative_intensity": 30, "raman_active": true, "kinetic_energy": "N 82%, Si 18%", "motion": "stretches Si–N"}]}, "ground_state": {"method": "r²SCAN", "program": "dft", "energy_above_hull_meV_per_atom": 0, "magnetic_order": "none"}, "notes_on_the_results": {"notes": ["The second strongest line, at 875 cm⁻¹, is 81% as strong as the strongest, so a small error could make them change places.", "The Born charges, as means over directions and each element's atoms, are 3.63 for Y, 3.18 for Si and −2.73 for N. A line's dipole needn't follow from the mean Born charges, since their principal values run from 2.49 to 3.81 for Si and from −4.47 to −1.34 for N."]}, "run_times": {"this_property": ["r²SCAN DFPT Γ-point phonons, permittivity and Born charges with their ground state (40 atoms, 24 k-points, further k-points of its own for the field's response): 1.9 min on 16 vCPUs (AMD EPYC)."]}}